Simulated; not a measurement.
{"step": "Mo(PF3)* → Mo* + PF3*", "face": "Mo₅Si₃(110)", "about": "Part of a network of reactions for the thermal atomic layer deposition of Mo5Si3 on itself. The slab was cut from the crystal at rev-vdW-DF2's lattice (a = 9.661, c = 4.905 Å), and is 6.8 Å thick, with its lowest 39% of atoms held and Si outermost. In rev-vdW-DF2 it had the lowest surface energy of 18 endings of 3 low-index faces that aren't polar, each in its smallest cell, at chemical potentials midway between those of the film's equilibria with its two neighbouring solids. In rev-vdW-DF2's tests of this slab with Cl, CO and an adatom, a finer k-mesh than the energies' moved an energy of adsorption by up to 0.01 eV (0.7%), a wider cell (where the site was the same) by 0.010 eV (0.5%), and more held layers by 0.11 eV (5.8%), where the percentages are of those energies' mean size.", "method": "Plane-wave PAW DFT in our DFT code. rev-vdW-DF2 made the structures and vibrations, from starts that learned potentials proposed, and r²SCAN+rVV10, optB88-vdW and RPBE are single points on those structures. optB88-vdW is close kin to rev-vdW-DF2, so their agreement shows little, and RPBE has no dispersion, so it binds large fragments too weakly. A star marks what is adsorbed. Each fragment is alone in its cell on a clean face, where a film that grows is crowded and rough. Energies are electronic, with no zero-point energy unless they say so. The slab is Mo30Si24, with its lowest 21 atoms held, in a cell of 1.01 nm² by 25 Å, with a dipole correction. Its k-mesh is 2×2 shifted for structures and 3×3 for energies, which are extrapolated from a Gaussian smearing of 0.2 eV. Each energy had a search for lower electronic states. rev-vdW-DF2's also tested for a magnet, and the other methods have spin only where it found one. Wavenumbers are with the slab held still, so by the reduced mass the stretch of a bond to one of its atoms is too low, by up to about half where that atom is much the lighter. Reactants and products are each at their lowest found, and apart, from runs that aren't among those timed here. Atoms count as bonded within 1.22 times the sum of their covalent radii plus 0.1 Å, and hollows of different stacking aren't told apart.", "search": "The learned potential PET-MAD began 18 scans and 40 guesses with the bonds half made, and refined the lowest, which it also tried at 24 other places. Another learned potential climbed from 32 copies of the lowest tops. DFT tried 3 of the lowest paths, and a lower one may exist. Moves between sites and conformers are taken to be faster than the step. One calculator jumped between all these structures, which is the likely cause of any warning on its trajectory's energy.", "known_errors": ["Against 15 barriers of small molecules on Ru, Rh, Ir and NiAl, derived from measurements (three are those of functionals that match molecular beams, one of them RPBE), the mean absolute error was 0.41 eV (46% of the mean size) in rev-vdW-DF2, 0.50 (55%) in r²SCAN+rVV10, 0.35 (39%) in optB88-vdW and 0.16 (18%) in RPBE. On average rev-vdW-DF2 put the 7 from the gas 0.56 eV (77%) too low, the 5 splittings on the surface 0.29 eV (31%) too low and the 3 recombinations 0.28 eV (22%) too high. In rev-vdW-DF2, 29 differences between them of over 0.2 eV (0.87 on average) were 58% off, and 86% had the right sign. So rev-vdW-DF2 missed our pass mark (0.2 eV and 25%, with differences under 50% off and 85% right in sign). RPBE met it. Trends between faces are barely tested. No measured case had a halogen, a precursor or a large ligand, or was on Mo or a silicide.", "In all 26 whole reactions that were checked against tabulated enthalpies (of metal halides, carbonyls and RuO₄), all four methods put the way from the gaseous precursor to the film too far uphill, by a mean 1.6 to 1.9 eV a molecule (47% to 57% of the mean size). Their spread doesn't show this error, and how it's shared among the steps is unknown.", "A random 162 steps were searched again on PET-MAD alone, about three times as hard and from another seed. In rev-vdW-DF2 its top was over 0.1 eV lower (about 14% of a typical barrier) in 24, and that much higher in 11. Only 10 of the lower ones were converged saddles that lead to the products, and those were at most 0.5 eV lower.", "As a test of the program alone, VASP made r²SCAN+rVV10 single points on the same structures for 1099 steps of smaller fragments without spin. Its barriers differed from our DFT code's by a mean 0.004 eV (0.6% of their mean size), and by at most 0.03."], "outcome": "The top is a saddle that was converged on DFT's forces, with a negative curvature along its mode. DFT relaxations from its two sides gave the structures before and after it. Those could stop at 0.05 eV/Å, so either may be a shelf and no true minimum.", "top_above_the_reactants_eV": {"rev-vdW-DF2": 1.21, "r²SCAN+rVV10": 1.28, "optB88-vdW": 1.13, "RPBE": 1.1, "range": "0.18 eV, 15% of their mean size (0.15 eV without RPBE)"}, "reaction_energy_eV": {"rev-vdW-DF2": 0.34, "r²SCAN+rVV10": 0.36, "optB88-vdW": 0.34, "RPBE": 0.23, "range": "0.13 eV, 41% of their mean size (0.02 eV without RPBE)", "signs": "agree"}, "rates": {"about": "By transition-state theory, at kT/h over the highest in free energy of the top and the two sides, with no tunnelling, diffusion or count of equivalent paths. Where two fragments meet, a constant is per site, and is to be multiplied by both coverages. The adsorbate's atoms vibrate harmonically on a rigid slab, with imaginary modes and those under 50 cm⁻¹ raised to that, which understates the entropy of what is loosely bound.", "°C": [200, 300, 400], "forward": {"rev-vdW-DF2_zero_point_change_to_the_top_eV": 0.0, "rev-vdW-DF2_prefactor_over_the_top_at_300_°C_per_s": "7.8e+12", "log10_rate_constant_per_s": {"rev-vdW-DF2": [0.0, 2.3, 3.8], "r²SCAN+rVV10": [-0.8, 1.6, 3.3], "optB88-vdW": [0.8, 2.9, 4.4], "RPBE": [1.1, 3.2, 4.6], "range": [1.9, 1.6, 1.3], "range_without_RPBE": [1.6, 1.3, 1.1]}}, "backward": {"rev-vdW-DF2_zero_point_change_to_the_top_eV": -0.01, "rev-vdW-DF2_prefactor_over_the_top_at_300_°C_per_s": "3.3e+12", "log10_rate_constant_per_s": {"rev-vdW-DF2": [3.4, 5.0, 6.1], "r²SCAN+rVV10": [2.9, 4.6, 5.8], "optB88-vdW": [4.1, 5.6, 6.6], "RPBE": [3.3, 4.9, 6.1], "range": [1.2, 1.0, 0.8], "range_without_RPBE": [1.2, 1.0, 0.8]}}}, "in_rev-vdW-DF2": {"apart": {"Mo(PF3)*": "Mo to 3 Mo and 3 Si; P to 1 Mo", "Mo*": "Mo to 3 Mo and 3 Si", "PF3*": "P to 1 Mo"}, "along_the_path": {"before": {"eV_against_the_top_on_the_structures_mesh": -1.23, "parting_Mo1–F4_Å": 2.25, "bonded": "Mo to 3 Mo and 3 Si; P to 1 Mo"}, "top": {"eV_against_the_top_on_the_structures_mesh": 0.0, "parting_Mo1–F4_Å": 3.79, "bonded": "Mo to 1 Mo and 3 Si; P to 1 Mo"}, "after": {"eV_against_the_top_on_the_structures_mesh": -0.18, "parting_Mo1–F4_Å": 4.24, "bonded": "Mo to 1 Mo and 2 Si; P to 1 Mo"}}, "at_the_top": {"bonds_to_the_slab_Å": {"Mo1–Mo(s)": [2.24], "Mo1–Si(s)": [2.37, 2.62, 3.12], "P3–Mo(s)": [2.35]}, "own_bonds_Å": {"F2–P3": 1.59, "P3–F4": 1.6, "P3–F5": 1.59}, "bader_charge_e": -0.11, "bader_charges_e": {"Mo1": 0.19, "F2": -0.81, "P3": 2.13, "F4": -0.82, "F5": -0.81}, "work_function_eV": {"clean": 4.92, "with_it": 4.7}, "d_band_centre_of_the_bonded_atoms_when_clean_eV": -0.32, "moment_of_the_cell_μB": 0.23, "largest_move_of_a_slab_atom_Å": 0.27, "wavenumbers_cm-1": "45i 20 48 58 145 187 194 200 221 338 358 482 753 777 792", "structure_Å": "Mo1 0.00 0.00 1.07; F2 -0.66 5.23 2.66; P3 -1.62 4.70 1.51; F4 -1.72 3.22 2.11; F5 -2.96 5.25 2.15; Si(s) -0.21 2.42 -0.89; Mo(s) 0.73 -0.24 -1.04; Si(s) 0.14 -2.46 0.19; Si(s) -1.89 -1.03 0.07; Mo(s) -1.14 5.10 -0.75"}}, "notes_on_the_results": {"doubts": ["Mo(PF3)* has a ligand that touches its Mo only by another atom than the usual P, which is 3.36 Å away."]}, "run_times": ["a search for a fragment's poses with the learned potential PET-MAD (59 atoms): 608 s on 16 vCPUs (AMD EPYC).", "a search for a step's saddles with the learned potential PET-MAD (59 atoms): 1,625 s on 16 vCPUs (Intel Xeon).", "rev-vdW-DF2 search for a saddle and its ends in our DFT code, with the learned potential PET-MAD choosing the steps, 2 runs (59 atoms): 706 to 945 s each on 16 vCPUs (AMD EPYC).", "rev-vdW-DF2 relaxation of a slab in our DFT code (54 atoms): 20 s on 16 vCPUs (AMD EPYC).", "rev-vdW-DF2 single point on a slab in our DFT code, with a search for lower electronic states, 3 runs (54 to 59 atoms): 17 to 269 s each on 16 vCPUs (AMD EPYC, Intel Xeon).", "r²SCAN+rVV10 single point on a slab in our DFT code, with a search for lower electronic states, 2 runs (54 to 59 atoms): 51 to 292 s each on 16 vCPUs (AMD EPYC).", "optB88-vdW single point on a slab in our DFT code, with a search for lower electronic states, 2 runs (54 to 59 atoms): 41 to 259 s each on 16 vCPUs (AMD EPYC, Intel Xeon).", "RPBE single point on a slab in our DFT code, with a search for lower electronic states, 2 runs (54 to 59 atoms): 41 to 157 s each on 16 vCPUs (AMD EPYC, Intel Xeon).", "searches for saddles and their ends with a learned potential, and not DFT (59 atoms): 20 s on one shared H100.", "rev-vdW-DF2 force constants of an adsorbate by finite differences in our DFT code (59 atoms): 796 s on 16 vCPUs (AMD EPYC)."]}